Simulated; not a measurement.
{"step": "Al(C2H5)3Cl* → Al(C2H5)3* + Cl*", "face": "RhAl(110)", "about": "Part of a network of reactions for the thermal atomic layer deposition of RhAl on itself. The slab was cut from the crystal at rev-vdW-DF2's lattice (a = 2.990 Å), and is 6.4 Å thick, with its lowest 50% of atoms held and Al and Rh outermost. In rev-vdW-DF2 it had the lowest surface energy of 8 endings of 5 low-index faces that aren't polar, each in its smallest cell, at chemical potentials midway between those of the film's equilibria with its two neighbouring solids. In rev-vdW-DF2's tests of this slab with Cl, CO and an adatom, a finer k-mesh than the energies' moved an energy of adsorption by up to 0.04 eV (2.3%), a wider cell (where the site was the same) by 0.009 eV (0.5%), and more held layers by 0.06 eV (3.7%), where the percentages are of those energies' mean size.", "method": "Plane-wave PAW DFT in our DFT code. rev-vdW-DF2 made the structures and vibrations, from starts that learned potentials proposed, and r²SCAN+rVV10, optB88-vdW and RPBE are single points on those structures. optB88-vdW is close kin to rev-vdW-DF2, so their agreement shows little, and RPBE has no dispersion, so it binds large fragments too weakly. A star marks what is adsorbed. Each fragment is alone in its cell on a clean face, where a film that grows is crowded and rough. Energies are electronic, with no zero-point energy unless they say so. The slab is Al32Rh32, with its lowest 32 atoms held, in a cell of 1.01 nm² by 27.5 Å, with a dipole correction. Its k-mesh is 2×2 shifted for structures and 3×3 for energies, which are extrapolated from a Gaussian smearing of 0.2 eV. Each energy had a search for lower electronic states. rev-vdW-DF2's also tested for a magnet, and the other methods have spin only where it found one. Wavenumbers are with the slab held still, so by the reduced mass the stretch of a bond to one of its atoms is too low, by up to about half where that atom is much the lighter. Reactants and products are each at their lowest found, and apart, from runs that aren't among those timed here. For a metal complex that any cycle doses, a whole silane, H2, O2, O3 and N2O, that is only among the forms in which it lands from the gas. Atoms count as bonded within 1.22 times the sum of their covalent radii plus 0.1 Å, and hollows of different stacking aren't told apart.", "search": "The learned potential PET-MAD began 18 scans and 40 guesses with the bonds half made, and refined the lowest, which it also tried at 24 other places. Another learned potential climbed from 32 copies of the lowest tops. DFT tried 3 of the lowest paths, and a lower one may exist. Moves between sites and conformers are taken to be faster than the step. One calculator jumped between all these structures, which is the likely cause of any warning on its trajectory's energy.", "known_errors": ["Against 15 barriers of small molecules on Ru, Rh, Ir and NiAl, derived from measurements (three are those of functionals that match molecular beams, one of them RPBE), the mean absolute error was 0.41 eV (46% of the mean size) in rev-vdW-DF2, 0.50 (55%) in r²SCAN+rVV10, 0.35 (39%) in optB88-vdW and 0.16 (18%) in RPBE. On average rev-vdW-DF2 put the 7 from the gas 0.56 eV (77%) too low, the 5 splittings on the surface 0.29 eV (31%) too low and the 3 recombinations 0.28 eV (22%) too high. In rev-vdW-DF2, 29 differences between them of over 0.2 eV (0.87 on average) were 58% off, and 86% had the right sign. So rev-vdW-DF2 missed our pass mark (0.2 eV and 25%, with differences under 50% off and 85% right in sign). RPBE met it. Trends between faces are barely tested. No measured case had a halogen, a precursor or a large ligand, or was on Mo or a silicide.", "In all 26 whole reactions that were checked against tabulated enthalpies (of metal halides, carbonyls and RuO₄), all four methods put the way from the gaseous precursor to the film too far uphill, by a mean 1.6 to 1.9 eV a molecule (47% to 57% of the mean size). Their spread doesn't show this error, and how it's shared among the steps is unknown.", "A random 162 steps were searched again on PET-MAD alone, about three times as hard and from another seed. In rev-vdW-DF2 its top was over 0.1 eV lower (about 14% of a typical barrier) in 24, and that much higher in 11. Only 10 of the lower ones were converged saddles that lead to the products, and those were at most 0.5 eV lower.", "As a test of the program alone, VASP made r²SCAN+rVV10 single points on the same structures for 1099 steps of smaller fragments without spin. Its barriers differed from our DFT code's by a mean 0.004 eV (0.6% of their mean size), and by at most 0.03."], "outcome": "The top is a saddle that was converged on DFT's forces, with a negative curvature along its mode. DFT relaxations from its two sides gave the structures before and after it. Those could stop at 0.05 eV/Å, so either may be a shelf and no true minimum.", "top_above_the_reactants_eV": {"rev-vdW-DF2": 0.36, "r²SCAN+rVV10": 0.39, "optB88-vdW": 0.32, "RPBE": 0.33, "range": "0.07 eV, 20% of their mean size (0.07 eV without RPBE)"}, "reaction_energy_eV": {"rev-vdW-DF2": -0.61, "r²SCAN+rVV10": -0.72, "optB88-vdW": -0.49, "RPBE": -0.23, "range": "0.49 eV, 96% of their mean size (0.23 eV without RPBE)", "signs": "agree"}, "rates": {"about": "By transition-state theory, at kT/h over the highest in free energy of the top and the two sides, with no tunnelling, diffusion or count of equivalent paths. Where two fragments meet, a constant is per site, and is to be multiplied by both coverages. The adsorbate's atoms vibrate harmonically on a rigid slab, with imaginary modes and those under 50 cm⁻¹ raised to that, which understates the entropy of what is loosely bound.", "°C": [200, 300, 400], "forward": {"rev-vdW-DF2_zero_point_change_to_the_top_eV": -0.09, "rev-vdW-DF2_prefactor_over_the_top_at_300_°C_per_s": "8.7e+12", "log10_rate_constant_per_s": {"rev-vdW-DF2": [10.0, 10.6, 11.0], "r²SCAN+rVV10": [9.7, 10.3, 10.7], "optB88-vdW": [10.4, 10.9, 11.2], "RPBE": [10.3, 10.8, 11.2], "range": [0.7, 0.6, 0.5], "range_without_RPBE": [0.7, 0.6, 0.5]}}, "backward": {"rev-vdW-DF2_zero_point_change_to_the_top_eV": -0.04, "rev-vdW-DF2_prefactor_over_the_top_at_300_°C_per_s": "7.2e+13", "log10_rate_constant_per_s": {"rev-vdW-DF2": [3.9, 5.7, 7.0], "r²SCAN+rVV10": [2.4, 4.5, 5.9], "optB88-vdW": [5.6, 7.1, 8.1], "RPBE": [8.3, 9.3, 10.0], "range": [5.9, 4.8, 4.1], "range_without_RPBE": [3.2, 2.6, 2.2]}}}, "in_rev-vdW-DF2": {"apart": {"Al(C2H5)3Cl*": "C to 1 Rh; Cl to 1 Rh", "Al(C2H5)3*": "Al to 1 Al and 2 Rh; C to 1 Rh", "Cl*": "Cl to 1 Al and 2 Rh"}, "along_the_path": {"before": {"eV_against_the_top_on_the_structures_mesh": -0.32, "parting_Al1–Cl23_Å": 2.36, "bonded": "H to 1 Rh; Cl to 1 Rh"}, "top": {"eV_against_the_top_on_the_structures_mesh": 0.0, "parting_Al1–Cl23_Å": 3.24, "bonded": "Cl to 1 Al and 1 Rh"}, "after": {"eV_against_the_top_on_the_structures_mesh": -0.05, "parting_Al1–Cl23_Å": 4.25, "bonded": "H to 1 Rh; Cl to 1 Al and 2 Rh"}}, "at_the_top": {"bonds_to_the_slab_Å": {"Cl23–Al(s)": [2.41], "Cl23–Rh(s)": [2.54]}, "own_bonds_Å": {"Al1–C2": 2.0, "C2–H3": 1.15, "C2–C5": 1.52, "Al1–C9": 1.98, "C9–C12": 1.53, "Al1–C16": 1.98, "C16–C19": 1.54}, "bader_charge_e": -0.68, "bader_charges_e": {"Al1": 2.21, "C2": -0.65, "C5": 0.02, "C9": -0.68, "C12": 0.03, "C16": -0.67, "C19": 0.04, "Cl23": -0.68}, "work_function_eV": {"clean": 5.05, "with_it": 4.67}, "d_band_centre_of_the_bonded_atoms_when_clean_eV": -1.61, "largest_move_of_a_slab_atom_Å": 0.12, "wavenumbers_cm-1": "33i 22 29 43 55 63 79 85 87 89 116 129 138 148 200 202 217 221 244 264 332 472 507 530 578 606 642 835 876 898 908 934 939 991 999 1008 1091 1169 1179 1180 1195 1215 1298 1351 1360 1366 1374 1391 1420 1426 1434 1440 1450 1459 2445 2832 2840 2874 2883 2887 2923 2923 2926 2934 2952 2973 2978 2983 2995", "structure_Å": "Al1 0.00 0.00 3.65; C2 1.82 0.47 2.98; H3 1.64 0.47 1.85; H4 2.03 1.53 3.23; C5 3.01 -0.41 3.33; H6 3.95 -0.09 2.85; H7 2.85 -1.46 3.05; H8 3.20 -0.40 4.42; C9 -1.39 1.38 3.35; H10 -1.17 2.03 4.23; H11 -1.18 2.05 2.49; C12 -2.87 0.99 3.37; H13 -3.54 1.87 3.50; H14 -3.11 0.28 4.17; H15 -3.17 0.51 2.42; C16 -0.39 -1.33 5.05; H17 -1.27 -1.92 4.72; H18 -0.77 -0.74 5.91; C19 0.72 -2.27 5.53; H20 0.37 -2.95 6.33; H21 1.58 -1.71 5.94; H22 1.11 -2.90 4.71; Cl23 0.02 -2.78 1.98; Al(s) 0.93 -3.90 0.06; Rh(s) -0.11 -1.41 -0.16"}}, "run_times": ["a search for a fragment's poses with the learned potential PET-MAD (87 atoms): 538 s on 16 vCPUs (Intel Xeon).", "a search for a step's saddles with the learned potential PET-MAD (87 atoms): 644 s on 16 vCPUs (AMD EPYC).", "rev-vdW-DF2 search for a saddle and its ends in our DFT code, with the learned potential PET-MAD choosing the steps, 2 runs (87 atoms): 236 to 835 s each on 16 vCPUs (AMD EPYC, Intel Xeon).", "rev-vdW-DF2 relaxation of a slab in our DFT code (64 atoms): 21 s on 16 vCPUs (AMD EPYC).", "rev-vdW-DF2 single point on a slab in our DFT code, with a search for lower electronic states, 3 runs (64 to 87 atoms): 18 to 565 s each on 16 vCPUs (AMD EPYC, Intel Xeon).", "r²SCAN+rVV10 single point on a slab in our DFT code, with a search for lower electronic states, 2 runs (64 to 87 atoms): 106 to 151 s each on 16 vCPUs (AMD EPYC, Intel Xeon).", "optB88-vdW single point on a slab in our DFT code, with a search for lower electronic states, 2 runs (64 to 87 atoms): 35 to 44 s each on 16 vCPUs (AMD EPYC, Intel Xeon).", "RPBE single point on a slab in our DFT code, with a search for lower electronic states, 2 runs (64 to 87 atoms): 25 to 31 s each on 16 vCPUs (AMD EPYC).", "searches for saddles and their ends with a learned potential, and not DFT (87 atoms): 21 s on one shared H100.", "rev-vdW-DF2 force constants of an adsorbate by finite differences in our DFT code, 4 runs (87 atoms): 304 to 779 s each on 16 vCPUs (AMD EPYC, Intel Xeon)."]}